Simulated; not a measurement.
{"formula": "Co3Pt", "space_group": "Pmmm", "property": "orbital make-up of the electronic states", "method": {"name": "r²SCAN, with Löwdin's projections of the states", "program": "our DFT code", "known_error": "In our tests on 61 crystals, our DFT code and VASP agreed within 0.05 eV on a centre and 1 point on a share nine times in ten, but another choice of orbitals often changes a share by 10 to 60% of itself, and typically moves a centre by 0.1 eV, or by 0.3 for an early metal's d and 0.7 for a metal's p."}, "notes": ["Our DFT code projects the states on free atoms' orbitals, made orthogonal by Löwdin's method, and our own script averages over energy, so counts and shares are approximate.", "A shell's centre is the mean energy of the middle 80% of its filled states, over all its element's atoms, and its marks are the means around their 10% and 90% points. Its count includes its share of the bonds, so a formally empty shell has one too.", "Energies are from the Fermi level, and states are counted down to −12 eV. A shell may have gaps between its marks, so its centre is a mean and needn't be a level. Weight in a distant band can pull a mark far out, and the centre too.", "Densities of states are of both spins, and are converged to about 5%, except beside narrow peaks and in dips. Those at the Fermi level are averaged over about 0.1 eV, so beside a steep edge they take in its tail.", "The rest of the states lies in shells that aren't named, such as most elements' outer s, or in no orbital, as between the atoms. Most metals' empty p shells aren't projected on, so their neighbours' counts and shares take in part of that weight.", "These states are calculated without spin–orbit coupling, which would split Pt 5d.", "The remaining notes are on the crystal's structure and ground state.", "r²SCAN puts the magnetic metals Cr, Fe and Co too low in energy beside many of their compounds, so one that has been made can seem unstable, most of all where that element is among its competing phases.", "r²SCAN can give a metal moments that are too large, or that the real one lacks, and can choose the wrong order."], "caution": "The crystal's structure or ground state is in some doubt; see the notes after the results.", "structure": {"cell": {"a": 2.654, "b": 3.449, "c": 5.297}, "sites": [["Co", "1a", 0, 0, 0], ["Co", "2t", 0.5, 0.5, 0.2228], ["Pt", "1c", 0, 0, 0.5]], "relaxed_in": "r²SCAN", "starting_structure": "a calculated one from the Alexandria database"}, "values": {"filled_shells": {"Co 3d": {"electrons_per_atom": 7.7, "centre_eV": -2.96, "lower_mark_eV": -5.2, "upper_mark_eV": -0.9}, "Pt 5d": {"electrons_per_atom": 9.0, "centre_eV": -3.98, "lower_mark_eV": -6.2, "upper_mark_eV": -1.4}}, "states_at_the_fermi_level_per_eV_per_atom": 0.73, "mean_states_per_eV_per_atom_in_ranges_from_the_fermi_level": {"−1.5 to 0 eV": 0.99, "−0.3 to 0 eV": 0.67, "0 to 0.3 eV": 0.88, "0 to 1.5 eV": 1.11}, "shares_at_the_fermi_level_percent": {"Co 3d": 78, "Pt 5d": 11, "the rest": 12}, "states_at_the_fermi_level_per_eV_per_atom_of_its_element": {"Co 3d": 0.75, "Pt 5d": 0.31}}, "ground_state": {"method": "r²SCAN", "program": "our DFT code", "energy_above_hull_meV_per_atom": 62, "magnetic_order": "ferromagnetic"}, "notes_on_the_results": {"notes": ["Within 1.5 eV of the Fermi level the density of states, per eV and atom and averaged over about 0.1 eV, is highest (1.61) at +0.90 eV. It stays above half of that from +0.08 to +1.33 eV. Within 1.5 eV of the Fermi level it is lowest (0.48) at the upper end of that range.", "The remaining notes are on the crystal's structure and ground state.", "The crystal lies 62 meV per atom above another structure of this formula, one from the Materials Project in space group P6_3/mmc."]}, "run_times": {"this_property": ["Our DFT code, r²SCAN single point with density of states (4 atoms, 910 k-points, 6,175-point k-mesh for the density of states, spin-polarised): 28 s on 16 vCPUs (AMD EPYC)."]}}